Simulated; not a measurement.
{"material": "amorphous SiO₂/largely crystalline HfO₂ with an oxide layer of 75% Be and 25% Ga", "family": "dipole layers between amorphous silica and largely crystalline hafnia", "design": {"dopant": "Ga", "codopant": "Be", "share": 75}, "added_cations_1e14_per_cm2": {"Be": 5.44, "Ga": 1.81}, "method": "Learned potentials made this structure. NEP89 quenched the two films, and PET-MAD relaxed them, and then, with every mass set to 25 u, melted the middle of the stack at 5000 K, held it at 3200 K for 4.5 ps, cooled it to 1400 K in 9 ps and then to 100 K, and relaxed it. r²SCAN at 500 eV (PAW, Γ point, dipole correction) then relaxed it for up to 12 steps, towards 0.12 eV/Å. Atoms tagged 0 stayed where the potentials put them, and those tagged 2 moved as one body. The undoped stacks' and crystalline oxides' values were calculated beforehand in the DFT code, with the same PAW files. A threshold shift is the vacuum step of a blank, which is the same stack with a layer of HfO₂, less this stack's.", "check_against_measurements": "This method missed its check: for six elements, differences between mean shifts were 0.32 V off, where 0.25 was allowed and predicting no change gives 0.44. That supports a large change's direction, and not its size. The other quantities are unchecked. No measured shift was compared for Be. No measured shift was compared for Ga.", "limits": "There is no silicon channel, gate metal or fixed charge, and the layer was put at the interface by hand. The potentials have no explicit long-range electrostatics. PET-MAD's energies favour large dipoles more than r²SCAN's do, so it probably exaggerates differences between layers. The slab's free faces can set its gap. The melt's height is fixed by an assumed volume for each oxide, which the added thickness mostly repeats.", "note": "This is one small glass. Its step scatters from glass to glass by 0.6 to 1.2 V, depending on the layer, so only the mean of many is a prediction. A state's shares are as the DFT code divides it among the atoms, and another division would give other shares.", "zero_of_the_shifts": "The blank only adds HfO₂ to HfO₂, which should shift nothing, yet its vacuum step lies 0.26 ± 0.05 V from that of the stack with no layer, for an unknown cause. So the zero of these shifts is unsure by about that much, and those from the blank were mostly more negative than the measured ones.", "threshold_shift_of_all_cells_V": {"mean": 0.144, "standard_error": 0.078, "cells": 127, "mean_from_the_stack_with_no_layer": 0.412}, "r2SCAN": {"vacuum_step_hafnia_less_silica_eV": -0.973, "slab_gap_eV": 4.062, "highest_filled_state_shares": {"O": 0.95, "Si": 0.0, "Hf": 0.05, "Be": 0.0, "Ga": 0.0}, "lowest_empty_state_shares": {"O": 0.41, "Si": 0.0, "Hf": 0.58, "Be": 0.01, "Ga": 0.0}, "threshold_shift_V": -0.645, "largest_force_left_eV_per_angstrom": 0.1, "dopants": {"Be": {"effective_coordination_number": 2.91, "oxygen_bond_angstrom": 1.564, "share_of_its_oxygens_on_Si": 0.44, "share_of_its_oxygens_on_Hf": 0.61}, "Ga": {"effective_coordination_number": 4.11, "oxygen_bond_angstrom": 1.889, "share_of_its_oxygens_on_Si": 0.78, "share_of_its_oxygens_on_Hf": 0.56}}, "Si_O_Si_bridges": 40, "oxygens_on_one_Si": 17, "O_O_bonds": 0}, "structure_from_the_learned_potentials": {"cell_angstrom": [10.5, 10.5, 28.0], "elements": "O O O O O O Si Si O Si Si O Si Si O O O Si O O O O O Si O Si O O O O O O Si O O Si Si Si O Si O O O O Si O O O Si O O Si Si Si O Si O O O Si O Si O O O Si O O O Si O O O Hf O Hf O O Hf O O O O O Hf Hf O O O O O O Hf O Hf O O O O Hf O O O O O O Hf Hf Hf Hf O O Hf O O O Hf Hf O O O Hf O O O Hf Hf Hf O Hf O O O Hf Hf O O Hf O O O O O Hf Be Ga Be O Ga O O O O Be Be O O Be O Be O", "tags": "01001011010111000000111110000110010111011001010100001110001000111111111121122112221212221211211211112221111212112222212221212222212112111211211111111111111111111", "positions_angstrom": [[6.141, 8.973, 7.48], [5.492, 5.28, 14.029], [9.391, 1.949, 9.239], [10.166, 5.298, 6.433], [0.916, 7.714, 10.125], [6.963, 2.756, 8.592], [8.335, 3.203, 9.366], [0.381, 9.0, 13.493], [1.742, 6.793, 5.661], [4.679, 8.959, 10.65], [8.683, 5.002, 7.04], [8.608, 0.421, 11.191], [6.151, 5.739, 12.67], [2.608, 6.372, 16.038], [5.403, 3.307, 6.634], [3.148, 7.397, 7.838], [1.824, 9.548, 8.163], [3.17, 6.574, 6.434], [3.683, 3.306, 8.612], [4.172, 9.455, 9.229], [6.261, 9.226, 10.819], [7.902, 1.624, 13.406], [7.539, 9.407, 13.066], [2.992, 3.59, 10.07], [4.504, 7.36, 10.478], [0.199, 6.823, 6.184], [8.494, 9.266, 6.756], [4.538, 7.1, 5.705], [6.724, 8.22, 5.184], [2.544, 1.315, 12.937], [3.783, 2.851, 11.232], [7.877, 6.436, 6.818], [0.592, 8.653, 8.75], [1.392, 3.33, 10.069], [10.077, 9.801, 9.233], [9.021, 0.416, 9.658], [0.559, 6.812, 11.448], [7.084, 8.322, 11.848], [7.638, 0.006, 8.994], [1.198, 5.141, 13.751], [6.112, 7.375, 12.731], [3.407, 5.007, 6.685], [8.854, 4.558, 8.613], [9.981, 5.608, 11.047], [5.357, 8.448, 6.123], [5.003, 2.008, 13.63], [4.016, 9.436, 6.465], [3.5, 10.033, 14.65], [8.147, 7.855, 5.974], [7.968, 3.675, 6.354], [6.979, 1.038, 6.646], [7.304, 10.127, 7.467], [3.038, 10.187, 13.124], [4.709, 5.825, 10.023], [6.571, 8.039, 15.517], [4.506, 4.257, 7.601], [0.11, 7.644, 7.586], [5.345, 5.358, 8.514], [8.155, 7.414, 11.129], [3.329, 9.028, 7.913], [9.567, 7.525, 5.206], [6.842, 2.643, 6.982], [8.566, 3.486, 10.964], [9.929, 10.28, 13.21], [4.062, 9.774, 11.925], [8.504, 0.286, 12.764], [3.235, 5.209, 10.161], [0.546, 9.057, 15.069], [5.687, 5.23, 11.199], [1.282, 2.181, 13.679], [10.368, 7.693, 12.656], [1.775, 9.287, 12.733], [10.445, 3.609, 22.814], [1.486, 6.555, 18.683], [10.402, 5.196, 19.156], [10.444, 10.299, 21.288], [5.194, 9.181, 21.001], [9.137, 2.93, 17.871], [5.363, 6.595, 18.667], [5.193, 6.459, 20.802], [5.194, 3.93, 20.992], [6.942, 3.61, 22.811], [3.037, 1.751, 17.025], [8.694, 9.184, 20.996], [5.048, 1.504, 18.524], [6.944, 5.048, 21.282], [10.446, 6.415, 22.754], [10.442, 1.166, 22.765], [5.122, 0.138, 16.879], [1.693, 9.18, 20.997], [8.777, 10.027, 17.48], [3.454, 5.706, 19.013], [1.693, 7.707, 22.386], [3.476, 0.069, 19.132], [3.449, 9.318, 16.549], [8.695, 3.934, 21.0], [5.925, 5.646, 16.998], [4.842, 8.306, 17.758], [0.81, 1.351, 14.946], [6.726, 9.339, 17.244], [5.202, 1.208, 20.804], [8.694, 6.462, 20.799], [3.441, 8.855, 22.816], [6.774, 0.018, 19.059], [1.543, 5.321, 17.125], [10.353, 7.903, 18.506], [6.149, 1.773, 15.123], [1.694, 2.46, 22.39], [7.253, 4.015, 17.375], [5.193, 7.708, 22.388], [5.51, 2.809, 16.748], [1.372, 10.168, 17.134], [10.446, 5.046, 21.282], [3.444, 6.413, 22.758], [1.698, 6.457, 20.8], [10.442, 8.857, 22.813], [3.444, 10.294, 21.288], [8.735, 6.579, 18.651], [6.943, 6.416, 22.757], [6.944, 8.858, 22.814], [8.695, 1.214, 20.805], [1.829, 1.113, 18.573], [1.696, 3.927, 20.996], [7.096, 10.48, 15.379], [3.445, 3.607, 22.813], [3.445, 5.045, 21.283], [8.693, 7.712, 22.384], [5.195, 2.462, 22.387], [3.446, 1.165, 22.757], [8.528, 1.179, 18.722], [1.69, 1.207, 20.807], [7.004, 5.237, 19.185], [7.167, 7.791, 18.538], [6.944, 10.3, 21.289], [8.622, 3.588, 13.562], [10.453, 0.198, 19.162], [3.807, 2.964, 19.094], [8.694, 2.461, 22.391], [3.664, 5.113, 16.078], [6.891, 2.474, 18.755], [6.948, 1.167, 22.765], [1.196, 3.025, 18.291], [1.949, 3.675, 13.925], [2.999, 3.717, 17.445], [6.985, 9.181, 14.594], [10.481, 3.706, 11.056], [0.817, 10.462, 15.669], [10.117, 4.793, 13.952], [5.375, 6.477, 15.423], [2.286, 7.631, 17.176], [7.746, 5.255, 12.681], [10.497, 2.588, 12.652], [1.567, 5.78, 12.262], [10.376, 3.809, 18.241], [10.234, 9.481, 18.034], [8.645, 5.472, 17.092], [1.615, 6.296, 14.758], [8.554, 6.01, 11.512], [7.604, 3.35, 15.262], [3.944, 2.258, 12.576], [3.806, 7.496, 15.422]]}, "structure_after_r2SCAN": {"cell_angstrom": [10.5, 10.5, 28.0], "elements": "O O O O O O Si Si O Si Si O Si Si O O O Si O O O O O Si O Si O O O O O O Si O O Si Si Si O Si O O O O Si O O O Si O O Si Si Si O Si O O O Si O Si O O O Si O O O Si O O O Hf O Hf O O Hf O O O O O Hf Hf O O O O O O Hf O Hf O O O O Hf O O O O O O Hf Hf Hf Hf O O Hf O O O Hf Hf O O O Hf O O O Hf Hf Hf O Hf O O O Hf Hf O O Hf O O O O O Hf Be Ga Be O Ga O O O O Be Be O O Be O Be O", "tags": "01001011010111000000111110000110010111011001010100001110001000111111111121122112221212221211211211112221111212112222212221212222212112111211211111111111111111111", "positions_angstrom": [[6.141, 8.973, 7.48], [5.712, 5.283, 13.954], [9.391, 1.949, 9.239], [10.166, 5.298, 6.433], [0.991, 7.74, 10.097], [6.963, 2.756, 8.592], [8.344, 3.203, 9.374], [0.507, 9.053, 13.459], [1.742, 6.793, 5.661], [4.749, 8.96, 10.619], [8.683, 5.002, 7.04], [8.678, 0.439, 11.177], [6.316, 5.77, 12.586], [2.906, 6.482, 15.909], [5.403, 3.307, 6.634], [3.148, 7.397, 7.838], [1.824, 9.548, 8.163], [3.17, 6.574, 6.434], [3.683, 3.306, 8.612], [4.172, 9.455, 9.229], [6.334, 9.214, 10.717], [8.014, 1.701, 13.336], [7.616, 9.457, 12.968], [3.073, 3.597, 10.094], [4.552, 7.364, 10.468], [0.199, 6.823, 6.184], [8.494, 9.266, 6.756], [4.538, 7.1, 5.705], [6.724, 8.22, 5.184], [2.699, 1.384, 12.878], [3.935, 2.911, 11.234], [7.877, 6.436, 6.818], [0.592, 8.653, 8.75], [1.483, 3.299, 10.103], [10.077, 9.801, 9.233], [9.031, 0.42, 9.642], [0.678, 6.843, 11.425], [7.197, 8.367, 11.754], [7.638, 0.006, 8.994], [1.375, 5.21, 13.698], [6.246, 7.399, 12.635], [3.407, 5.007, 6.685], [8.854, 4.558, 8.613], [10.105, 5.638, 11.004], [5.357, 8.448, 6.123], [5.172, 2.052, 13.625], [4.016, 9.436, 6.465], [3.646, 10.118, 14.569], [8.147, 7.855, 5.974], [7.968, 3.675, 6.354], [6.979, 1.038, 6.646], [7.304, 10.127, 7.467], [3.156, 10.252, 13.057], [4.764, 5.831, 10.024], [6.841, 8.084, 15.416], [4.506, 4.257, 7.601], [0.11, 7.644, 7.586], [5.345, 5.358, 8.514], [8.311, 7.5, 11.043], [3.329, 9.028, 7.913], [9.567, 7.525, 5.206], [6.842, 2.643, 6.982], [8.646, 3.502, 10.96], [10.005, 10.305, 13.215], [4.194, 9.808, 11.892], [8.596, 0.329, 12.749], [3.293, 5.218, 10.174], [0.746, 9.105, 15.023], [5.81, 5.246, 11.138], [1.441, 2.244, 13.628], [10.506, 7.728, 12.638], [1.864, 9.399, 12.649], [10.854, 3.743, 22.673], [1.863, 6.664, 18.563], [10.793, 5.301, 19.015], [10.852, 10.433, 21.148], [5.603, 9.315, 20.861], [9.539, 3.036, 17.75], [5.759, 6.707, 18.533], [5.602, 6.593, 20.661], [5.603, 4.063, 20.851], [7.351, 3.744, 22.671], [3.417, 1.877, 16.904], [9.102, 9.318, 20.855], [5.421, 1.628, 18.402], [7.353, 5.182, 21.142], [10.855, 6.549, 22.613], [10.85, 1.3, 22.625], [5.488, 0.273, 16.694], [2.102, 9.313, 20.856], [9.162, 10.117, 17.351], [3.846, 5.809, 18.873], [2.102, 7.841, 22.245], [3.866, 0.182, 18.981], [3.781, 9.419, 16.457], [9.104, 4.068, 20.859], [6.281, 5.727, 16.881], [5.204, 8.421, 17.652], [1.002, 1.399, 14.891], [7.097, 9.437, 17.12], [5.61, 1.342, 20.664], [9.103, 6.595, 20.659], [3.85, 8.989, 22.675], [7.159, 0.124, 18.907], [1.902, 5.43, 17.006], [10.727, 8.008, 18.394], [6.37, 1.794, 15.075], [2.103, 2.594, 22.25], [7.625, 4.105, 17.239], [5.602, 7.842, 22.248], [5.815, 2.94, 16.668], [1.796, 10.261, 16.998], [10.855, 5.18, 21.142], [3.853, 6.546, 22.617], [2.107, 6.59, 20.659], [10.851, 8.99, 22.672], [3.853, 10.427, 21.147], [9.12, 6.664, 18.504], [7.352, 6.55, 22.616], [7.353, 8.991, 22.674], [9.104, 1.348, 20.664], [2.211, 1.236, 18.435], [2.105, 4.061, 20.855], [7.456, 10.522, 15.261], [3.854, 3.74, 22.672], [3.854, 5.179, 21.142], [9.102, 7.845, 22.244], [5.604, 2.596, 22.246], [3.855, 1.298, 22.616], [8.925, 1.29, 18.581], [2.099, 1.341, 20.667], [7.405, 5.35, 19.051], [7.56, 7.881, 18.369], [7.353, 10.433, 21.149], [8.795, 3.659, 13.473], [10.848, 0.298, 19.02], [4.192, 3.073, 18.993], [9.103, 2.595, 22.25], [4.001, 5.252, 15.941], [7.29, 2.563, 18.605], [7.357, 1.301, 22.624], [1.586, 3.144, 18.158], [2.115, 3.734, 13.858], [3.4, 3.838, 17.337], [7.231, 9.217, 14.506], [10.558, 3.738, 11.025], [1.102, 10.504, 15.59], [10.292, 4.871, 13.883], [5.633, 6.525, 15.323], [2.628, 7.741, 17.058], [7.918, 5.338, 12.592], [10.628, 2.63, 12.628], [1.716, 5.837, 12.202], [10.773, 3.932, 18.082], [10.564, 9.558, 17.946], [9.025, 5.55, 16.953], [1.872, 6.373, 14.661], [8.702, 6.103, 11.45], [7.869, 3.394, 15.195], [4.106, 2.312, 12.58], [4.099, 7.606, 15.278]]}, "run_times": ["melt and quench of 2 cells with the learned potential PET-MAD, 64 runs (161 atoms): 1,880 to 5,848 s each on 4 vCPUs (AMD EPYC, Intel Xeon).", "r²SCAN relaxation, 127 runs (161 atoms): 128 to 845 s each on 16 vCPUs (AMD EPYC, Intel Xeon).", "HSE06 single point, 4 runs (161 atoms): 317 to 617 s each on 16 vCPUs (AMD EPYC)."]}